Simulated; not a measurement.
{"formula": "FePd2Te2", "space_group": "Ibam", "property": "plasma frequency and Fermi velocity", "method": {"name": "r²SCAN", "program": "The DFT code and BoltzTraP2 26.3.1", "known_error": "In our tests on 28 metals, its plasma frequencies missed the measured ones by 13% in the median and were mostly too high, most of all in the magnets Fe and FeSn, at 1.7 and 2.6 times the measured."}, "notes": ["BoltzTraP2 interpolated the bands from 192 irreducible k-points. The sums over the Fermi surface are at 300 K, without spin–orbit coupling. The plasma frequency is Drude's, unscreened. All electrons are taken to have one mean free path λ, which isn't calculated. Correlations that make electrons heavier are left out.", "These are the figures of the magnetic order that is given, and can change much with that order.", "The remaining notes are on the crystal's structure and ground state.", "r²SCAN can give a metal moments that are too large, or that the real one lacks, and can choose the wrong order.", "r²SCAN puts the magnetic metals Cr, Fe and Co too low in energy beside many of their compounds, so this crystal's energy above the hull may be too high."], "caution": "The crystal's structure or ground state is in some doubt; see the notes after the results.", "structure": {"cell": {"a": 6.198, "b": 14.793, "c": 4.801}, "sites": [["Fe", "4a", 0, 0, 0.25], ["Pd", "8j", 0.1367, 0.4249, 0], ["Te", "8j", 0.2288, 0.1344, 0]], "relaxed_in": "r²SCAN", "starting_structure": "a calculated one from the Open Quantum Materials Database"}, "values": {"plasma_frequency_eV": 2.86, "rms_fermi_velocity_1e5_m_per_s": 3.99, "resistivity_times_mean_free_path_1e-16_ohm_m2": 27.6, "lowest_plasma_frequency_eV": 1.12, "highest_plasma_frequency_eV": 4.07, "resistivity_times_mean_free_path_along_best_axis_1e-16_ohm_m2": 13.5, "resistivity_times_mean_free_path_along_worst_axis_1e-16_ohm_m2": 158, "spin_polarisation_of_current_percent": 47}, "ground_state": {"method": "r²SCAN", "program": "dft", "energy_above_hull_meV_per_atom": 75, "magnetic_order": "ferromagnetic"}, "notes_on_the_results": {"notes": ["The plasma frequency is 4.07 eV along c, 2.59 along a and 1.12 along b, with a root mean square of 2.86.", "The resistivity times λ is 13.5 × 10⁻¹⁶ Ω m² along c, 35.2 along a and 158 along b, with a harmonic mean of 27.6.", "The mean plasma frequency is 2.45 eV for the majority spin and 1.47 eV for the minority spin, which add in squares. In these sums the two spins have 0.18 and 0.25 states per eV and atom, with root-mean-square velocities of 5.29 and 2.69 × 10⁵ m/s. With one relaxation time, the current's spin polarisation is 47%, in favour of the majority spin.", "The remaining notes are on the crystal's structure and ground state.", "The crystal's relaxation moved far from the starting structure."]}, "run_times": {"this_property": ["r²SCAN single point with band energies, 3 runs (10 atoms, 384 k-points, spin-polarised): from 28 s (bands at 65 k-points) to 56 s (bands at 320 k-points) on 16 vCPUs (AMD EPYC), summing to 2.0 min.", "BoltzTraP2, band interpolation and Boltzmann transport, 2 runs (10 atoms): 6 s (13 bands, 65 irreducible k-points) and 7 s (12 bands, 192 irreducible k-points) on 4 vCPUs (AMD EPYC).", "Together these used 33 vCPU-minutes."]}}